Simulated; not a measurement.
{"title": "Selective deposition: H₂ [hydrogen] on what WF₆ [tungsten hexafluoride] leaves on Cu₂O(100) with 5.6 bridging OH per nm² (a model of copper's native oxide)", "notation": "A star marks what is bound to the surface. Where an atom is called the face's, it may be the fragment's.", "series": [{"series": "Selective deposition: H₂ [hydrogen] on what WF₆ [tungsten hexafluoride] leaves on each surface", "what_changes": "the surface"}, {"series": "Selective deposition: H₂ [hydrogen] on what each precursor leaves on Cu₂O(100) with 5.6 bridging OH per nm² (a model of copper's native oxide)", "what_changes": "the precursor"}, {"series": "Selective deposition: each co-reactant on what WF₆ [tungsten hexafluoride] leaves on Cu₂O(100) with 5.6 bridging OH per nm² (a model of copper's native oxide)", "what_changes": "the co-reactant"}], "method": {"slab": "The slab was cut from the bulk crystal, with 4 planes of Cu, and an H on each outer O of both sides, so that every Cu is Cu(I) with two bonds. The whole slab was relaxed, and its lower half then held. Three anneals of 1.5 ps from 550 K in r²SCAN+rVV10 found no lower form. It carries the product of the fastest first reaction that was found, O–H* + WF₆ → O–WF₅* + HF. For this record DFT relaxed all but the 56 held atoms of the slab's 125 (Cu₆₄WH₁₅O₄₀F₅), in a periodic cell of 11.96 by 11.96 Å at 90° (1.43 nm²) that is 27.5 Å high.", "dft": "Plane-wave PAW DFT, with a cutoff of 570 eV (around which the plane waves fade out), the Γ point alone, Gaussian smearing of 0.01 eV and a dipole correction. Each gas is one molecule in a box, at the same cutoff. Structures were converged on r²SCAN+rVV10's own forces, to 0.03 eV/Å unless a doubt says otherwise, by our optimiser, in which a learned potential only chooses the next point. Each energy is then a single point with a search for lower electronic states, magnetic ones included. The values in HSE06-D3(BJ), optB88-vdW and rev-vdW-DF2 are such single points on r²SCAN+rVV10's structures, and not those methods' own minima or saddles. ωB97M-V was run only where r²SCAN+rVV10 gives the slab a gap of over 1.2 eV in all the states concerned.", "search_for_poses": "The bound state is the lowest unreacted one that the searches for reactions met, so only places near the reacting sites were tried.", "search_for_reactions": "The sorts of reaction were chosen by rule, from the molecule's groups and the face's sites. Each was searched with the potential PET-MAD (PET-MAD-S 1.6, learned from r²SCAN without spin), with D3(BJ) added, from many docked starts at a few sites of each kind, by climbing from half-made bonds and by driving them. A second search with a learned potential proposed further paths. DFT followed the likeliest paths of the likeliest sorts, going by their tops and by how firmly their products are held. A product is its own path's, and a lower one may lie at another site. A saddle has a negative curvature in DFT, and was followed down on both sides. No barrier was searched for between the gas, the bound state and a path's own start. A lower path, or another reaction altogether, may exist.", "warnings": "The optimiser's points go through the program's interface for dynamics, which can warn of a trajectory's energy whenever the search jumps to an unrelated structure. A real change of electronic state at a given structure shows against its single point, and is then listed as a doubt.", "states": "All of these are r²SCAN+rVV10's, unless a key names another method. An atom's number is its place in the cell, and a bonded neighbour is any atom within about 1.3 times the sum of the covalent radii, which at a saddle can be a mere contact. Energies count from the surface before the step, with any arriving gas far away. An imaginary wavenumber is from DFT's curvature along a direction that the optimiser's model gave, so its size is a lower limit. Atoms' moments are Hirshfeld's. A slab's gap and edges are those of the whole thin slab at its k-points, surface states and underside included, so they aren't the material's own. Where a molecule has no bound empty level, its LUMO is a state of its box. The dipole is the whole cell's, and is positive where its positive end is on top. Lists of vibrations hold the other atoms still, and so can give a smaller imaginary one. Positions are those of the molecule and the atoms that hold it, with the vacuum along +z."}, "known_errors": ["This method's transition states missed our check against measurements: r²SCAN+rVV10 put 18 of 19, mostly of small molecules on silicon and metals, lower against the gas than experiments do, and was off by 0.38 eV on average (76% of their mean size, or 3.7 decades in a rate at 250 °C), and rev-vdW-DF2 by 0.30 eV (59%). A second check judged r²SCAN+rVV10's mean errors by pass marks that we fixed beforehand. Its measurements are mostly of small molecules, and its desorptions mostly of weakly bound ones, near 200 K. The 55 free-energy barriers to desorption from metals were 22% off, mostly too high, which passes, but is no better than guessing one value for all (rev-vdW-DF2 was 30% off, mostly too low, and misses). Without Au and Ag r²SCAN+rVV10's error is 32%, which would miss. The 31 on bare oxides and graphite were 18% off, which passes (rev-vdW-DF2 was 29% off, and misses). The 20 prefactors of desorption were 1.5 decades off, mostly too high, which only just passes, but is no better than guessing one value for all. The 16 free-energy barriers to a first reaction on metals were 26% off, mostly too low, which misses (rev-vdW-DF2 was 26% off, mostly too low, and misses). The 14 free-energy barriers to a layer's decomposition on metals were 51% off, mostly too high, which misses, and is no better than guessing one value for all (rev-vdW-DF2 was 50% off, and misses). The worst was four times too high, in a perfect layer that left its fragments no free site, and 3 more layers gave no value. The 10 chances that a precursor reacts at a collision were 4.2 decades off, too high in 8, which misses, and is no better than guessing one value for all (rev-vdW-DF2 was 4.0 decades off, too high in 8, and misses). About half of those references are our estimates from the dose that saturates a face, whereas the calculation is for its best site. The 12 chances that H₂ or CH₄ reacts at a collision with a metal were 1.6 decades off, too high in 12, which passes (rev-vdW-DF2 was 1.0 decades off, too high in 10, and passes). The 43 full layers' densities were 27% off, which misses. On metals the outcome was right for 42 of 43 molecules that react on heating, and 18 of 27 that leave whole, which misses. Another 5 of its slowest cases hadn't ended. No rate was checked for a precursor of Mo, Ru or Hf, on a native oxide, or for any precursor on a layer.", "In r²SCAN+rVV10, 39 bound states moved by 0.02 eV on average (1% of the binding), and by 0.2 eV at most. The tops of 34 fastest reactions moved by 0.11 eV (11% of the barrier): four were lower by 0.1 to 0.5 eV, and three were higher, the worst by 0.8 and 1.2 eV. Once a slower reaction's top fell by 0.5 eV, which made it the fastest. Both searches share their potentials and their rules for sites, so they can miss the same path.", "Outside the rates, energies are electronic ones, extrapolated to no smearing, with no zero-point, thermal or entropy terms and no spin–orbit coupling. They hold for this slab and coverage, and the slab's size wasn't varied for this case.", "The face is one ideal slab, without steps, defects or impurities other than any that its description names, and it carries one such molecule in each cell.", "These are calculated steps on ideal slabs, and no forecast of whether or where a film grows, even where the methods agree. A rule that we built on such steps called 22 of 50 published cases of selective deposition rightly (44%), where always saying “no selectivity” gets 25."], "doubts": ["A real native oxide is disordered, can have Cu(II) at its top, and has the metal beneath it. This slab has none of those, and no Cu that lacks a bond."], "binding": {"value": {"quantity": "adsorption energy, which is negative where it binds. With its sign turned it's the barrier to desorption, if none lies in the way of adsorption", "eV": {"r²SCAN+rVV10": -0.1, "HSE06-D3(BJ)": -0.11, "optB88-vdW": -0.1, "rev-vdW-DF2": -0.07}, "agreement": "The slab's 4 methods with dispersion agree on the sign, and span 0.04 eV, about a value near zero."}, "held_by": "no bond or hydrogen bond, going by distances", "shortest_distances_Å": {"its H to the face's O": 2.56}, "states": {"the surface alone": {"bonded_neighbours_Å": {"Cu82": "O79 1.83, O98 1.84", "O103": "H118 0.97, Cu95 1.84, Cu87 1.84"}, "bader_charges_e": {"Cu82": 0.6, "O103": -1.16}, "gap_eV": {"r²SCAN+rVV10": 0.32, "HSE06-D3(BJ)": 1.05}, "band_edges_from_the_vacuum_eV": {"r²SCAN+rVV10": {"highest_filled": -5.0, "lowest_empty": -4.68}, "HSE06-D3(BJ)": {"highest_filled": -5.63, "lowest_empty": -4.58}}, "dipole_e_Å": -0.66}, "the free molecule": {"bonded_neighbours_Å": {"H126": "H127 0.74"}, "bader_charges_e": {"H126": 0.0}, "homo_lumo_gap_eV": {"r²SCAN+rVV10": 10.91, "HSE06-D3(BJ)": 11.49}}, "the bound molecule": {"bonded_neighbours_Å": {"Cu82": "O79 1.83, O98 1.84, Cu66 2.83", "O103": "H118 0.97, Cu95 1.84, Cu87 1.84", "H126": "H127 0.75"}, "bader_charges_e": {"Cu82": 0.61, "O103": -1.16, "H126": 0.01, "sum over the atoms from the gas": 0.0}, "gap_eV": {"r²SCAN+rVV10": 0.31, "HSE06-D3(BJ)": 1.05}, "dipole_e_Å": -0.67}}, "vibrations": {"method": "r²SCAN+rVV10, harmonic, with imaginary wavenumbers written as negative", "moving_atoms": "H2", "zero_point_energy_less_the_reactants_eV": 0.06, "wavenumbers_per_cm": [4343, 355, 292, 191, 157, 65]}, "positions_Å": "Cu66 4.48 8.95 11.85; O79 5.99 11.95 12.95; Cu82 5.82 10.38 13.88; Cu87 9.10 13.38 13.91; Cu95 9.12 10.54 13.90; O98 5.64 8.96 15.03; O103 9.19 11.96 15.07; H118 10.02 11.96 15.57; H126 7.09 11.55 16.47; H127 6.44 11.45 16.82"}, "reactions": [{"sort": "transfer of its hydrogen to the fragment's F", "equation": "WF₅* + H₂ → WHF₄* + HF", "reacting_bonds": {"where_the_path's_search_began": "at the grafted W, with the molecule's hydrogen going straight to the F", "bonds_to_form": ["H127–F122", "W120–H126"], "bonds_to_break": ["H126–H127"], "bonds_free_to_break_or_stay": ["W120–F122"]}, "outcome": "One saddle was found on the path.", "doubts": ["Some of these results are doubtful; see the notes after them."], "values": [{"quantity": "barrier, from the bound molecule to the highest saddle", "eV": {"r²SCAN+rVV10": 1.56, "HSE06-D3(BJ)": 1.6, "optB88-vdW": 1.66, "rev-vdW-DF2": 1.59}, "agreement": "The slab's 4 methods with dispersion span 0.10 eV, or 6% of r²SCAN+rVV10's value."}, {"quantity": "energy of the highest saddle, from the reactants apart", "eV": {"r²SCAN+rVV10": 1.46, "HSE06-D3(BJ)": 1.49, "optB88-vdW": 1.56, "rev-vdW-DF2": 1.51}, "agreement": "The slab's 4 methods with dispersion agree on the sign, and span 0.10 eV, or 7% of r²SCAN+rVV10's value."}, {"quantity": "reaction energy with all the products on the surface, from the reactants apart", "eV": {"r²SCAN+rVV10": 1.13, "HSE06-D3(BJ)": 1.33, "optB88-vdW": 1.22, "rev-vdW-DF2": 1.21}, "agreement": "The slab's 4 methods with dispersion agree on the sign, and span 0.20 eV, or 18% of r²SCAN+rVV10's value."}, {"quantity": "reaction energy with the by-product in the gas, from the reactants apart", "eV": {"r²SCAN+rVV10": 1.67, "HSE06-D3(BJ)": 1.47, "optB88-vdW": 1.7, "rev-vdW-DF2": 1.63}, "agreement": "The slab's 4 methods with dispersion agree on the sign, and span 0.23 eV, or 14% of r²SCAN+rVV10's value."}, {"quantity": "desorption energy of the by-product, which includes the surface's relaxation afterwards, with no barrier searched for", "eV": {"r²SCAN+rVV10": 0.54, "HSE06-D3(BJ)": 0.13, "optB88-vdW": 0.48, "rev-vdW-DF2": 0.42}, "agreement": "The slab's 4 methods with dispersion agree on the sign, and span 0.41 eV, or 76% of r²SCAN+rVV10's value."}], "states": [{"state": "the path's start", "is": "a minimum", "energy_eV": -0.1, "lengths_Å": {"H127–F122": 4.59, "W120–H126": 4.96, "H126–H127": 0.75, "W120–F122": 1.87}, "bonded_neighbours_Å": {"W120": "O99 1.82, F125 1.85, F124 1.87, F122 1.87, F121 1.88, F123 1.89", "F122": "W120 1.87", "H126": "H127 0.75", "H127": "H126 0.75"}, "bader_charges_e": {"W120": 3.33, "F122": -0.65, "H126": 0.01, "H127": -0.01, "sum over the atoms from the gas": 0.0}, "gap_eV": {"r²SCAN+rVV10": 0.31, "HSE06-D3(BJ)": 1.05}, "dipole_e_Å": -0.67}, {"state": "the saddle", "is": "a saddle", "energy_eV": 1.46, "lengths_Å": {"H127–F122": 1.1, "W120–H126": 1.84, "H126–H127": 1.06, "W120–F122": 2.29}, "angles_deg": {"H126–H127–F122": 147, "W120–F122–H127": 66, "H127–H126–W120": 88, "F122–W120–H126": 59}, "imaginary_wavenumber_per_cm": 386, "bonded_neighbours_Å": {"W120": "O99 1.81, H126 1.84, H127 2.09, F124 1.86, F123 1.88, F121 1.89, F125 1.90, F122 2.29", "F122": "H127 1.10, W120 2.29", "H126": "W120 1.84", "H127": "F122 1.10, W120 2.09"}, "bader_charges_e": {"W120": 3.15, "F122": -0.69, "H126": -0.34, "H127": 0.54}, "gap_eV": {"r²SCAN+rVV10": 0.66, "HSE06-D3(BJ)": 1.42}, "dipole_e_Å": -0.56}, {"state": "the path's end", "is": "a minimum", "energy_eV": 1.13, "lengths_Å": {"H127–F122": 0.97, "W120–H126": 1.76, "H126–H127": 1.37, "W120–F122": 3.59}, "bonded_neighbours_Å": {"W120": "H126 1.76, O99 1.84, F124 1.87, F125 1.89, F123 1.91, F121 1.96", "F122": "H127 0.97", "H126": "W120 1.76", "H127": "F122 0.97"}, "bader_charges_e": {"W120": 2.93, "F122": -0.77, "H126": -0.41, "H127": 0.68}, "moments_muB": {"cell": 0.0, "W120": 0.43}, "gap_eV": {"r²SCAN+rVV10": 0.07, "HSE06-D3(BJ)": 0.22}, "dipole_e_Å": -0.8}, {"state": "the surface after the step", "is": "a minimum", "lengths_Å": {"W120–H126": 1.7}, "bonded_neighbours_Å": {"W120": "H126 1.70, O99 1.83, F124 1.87, F125 1.88, F123 1.88, F121 1.93", "H126": "W120 1.70"}, "bader_charges_e": {"W120": 2.99, "H126": -0.28}, "gap_eV": {"r²SCAN+rVV10": 0.31, "HSE06-D3(BJ)": 1.1}, "band_edges_from_the_vacuum_eV": {"r²SCAN+rVV10": {"highest_filled": -4.87, "lowest_empty": -4.56}, "HSE06-D3(BJ)": {"highest_filled": -5.5, "lowest_empty": -4.4}}, "dipole_e_Å": -0.57}, {"state": "the leaving gas", "is": "a molecule of HF", "lengths_Å": {"H127–F122": 0.92}, "bonded_neighbours_Å": {"F122": "H127 0.92", "H127": "F122 0.92"}, "bader_charges_e": {"F122": -0.72, "H127": 0.72}, "homo_lumo_gap_eV": {"r²SCAN+rVV10": 9.74, "HSE06-D3(BJ)": 10.74}}], "vibrations_at_its_top": {"method": "r²SCAN+rVV10, harmonic, with imaginary wavenumbers written as negative", "moving_atoms": "H3F3W", "zero_point_energy_less_the_reactants_eV": 0.13, "wavenumbers_per_cm": [3626, 1945, 1747, 1283, 1077, 832, 651, 635, 592, 564, 553, 365, 313, 253, 180, 176, 160, 152, 118, 84, -379]}, "positions_Å": {"the saddle": "W120 2.57 12.39 16.66; F122 2.26 10.13 16.74; H126 3.97 11.27 17.07; H127 3.29 10.45 16.96", "the surface after the step": "O99 3.21 11.90 15.02; W120 2.63 12.79 16.51; F121 2.03 14.62 16.44; F123 0.91 12.16 16.04; F124 1.89 12.78 18.23; F125 4.26 13.69 16.72; H126 3.54 11.59 17.30"}, "notes_on_the_results": {"doubts": ["A lower electronic state turned up at the path's end, and was relaxed there. The path itself was followed in a higher one."]}}], "rates": {"about": "Rates are by transition-state theory, from each named method's energies on r²SCAN+rVV10's structures, with a value for each temperature. The spread is the range of the methods' logarithms. rev-vdW-DF2 and optB88-vdW are close kin, so their agreement shows little. Gases are ideal, with their translation, rigid rotation, symmetry number and spin. Calculated vibrations are r²SCAN+rVV10's harmonic ones, of the whole molecule and of the surface's light atoms that it engages. A small imaginary one counts as real, and any under 50 cm⁻¹ is raised to that. Every site is taken to cover 0.2 nm², to match the calculated one, to ignore its neighbours and to trap each molecule that strikes it while it's empty. Desorption follows from that by detailed balance. “At once” marks a constant over kT/h, about 10¹³ s⁻¹, where this theory fails and no spread is given. A reaction's rate is how fast an unreacted site is converted for good, if that were its only reaction. A product can fall back until its by-product leaves, or until a further step uses it up, which is assumed to take a second. Only the time that a site spends unreacted is counted, so a rate can exceed that step's. The rate includes the wait for a molecule, so it can't exceed the collisions, and methods that all reach that limit may still differ on the barrier. Tunnelling, other conformers and a weakly bound molecule's free gliding are left out, so the spread isn't the whole error. These are single steps on an ideal face, and not rates of growth.", "celsius": [150, 250, 350, 450], "gas_pressure_Pa": 10, "log10_collisions_with_a_site_per_second": [5.3, 5.2, 5.2, 5.1], "the_whole_molecule": {"vibrations": "calculated", "entropy_of_adsorption_J_per_mol_K_at_250_C_and_1_bar": -76, "desorption": {"log10_prefactor_per_second_at_250_C": 13.0, "arrhenius_activation_energy_eV_at_250_C": {"r²SCAN+rVV10": 0.01, "optB88-vdW": 0.0, "HSE06-D3(BJ)": 0.02}, "log10_rate_constant_per_second": {"r²SCAN+rVV10": [12.9, 12.9, 12.9, 12.9], "rev-vdW-DF2": ["at once", "at once", 13.1, 13.0], "optB88-vdW": [12.9, 12.9, 12.9, 12.9], "HSE06-D3(BJ)": [12.7, 12.7, 12.8, 12.8], "spread": [null, null, 0.3, 0.2]}}, "log10_share_of_sites_taken_if_it_did_not_react": {"r²SCAN+rVV10": [-7.6, -7.7, -7.7, -7.7], "rev-vdW-DF2": [-7.9, -7.9, -7.9, -7.9], "optB88-vdW": [-7.6, -7.7, -7.7, -7.7], "HSE06-D3(BJ)": [-7.4, -7.5, -7.6, -7.6], "spread": [0.5, 0.4, 0.3, 0.3]}}, "reactions": [{"equation": "WF₅* + H₂ → WHF₄* + HF", "vibrations": "calculated", "over_its_transition_state_from_the_bound_molecule": {"log10_prefactor_per_second_at_250_C": 10.1, "arrhenius_activation_energy_eV_at_250_C": {"r²SCAN+rVV10": 1.55, "rev-vdW-DF2": 1.57, "optB88-vdW": 1.64, "HSE06-D3(BJ)": 1.59}, "log10_rate_constant_per_second": {"r²SCAN+rVV10": [-8.3, -4.8, -2.4, -0.7], "rev-vdW-DF2": [-8.6, -5.0, -2.6, -0.9], "optB88-vdW": [-9.5, -5.7, -3.2, -1.4], "HSE06-D3(BJ)": [-8.8, -5.2, -2.7, -1.0], "spread": [1.2, 0.9, 0.8, 0.7]}}, "log10_reverse_rate_constant_per_second": {"r²SCAN+rVV10": [8.5, 9.2, 9.6, 9.9], "rev-vdW-DF2": [8.9, 9.5, 9.9, 10.1], "optB88-vdW": [8.4, 9.1, 9.5, 9.9], "HSE06-D3(BJ)": [10.7, 10.9, 11.1, 11.2], "spread": [2.3, 1.8, 1.6, 1.3]}, "desorption_of_its_by_product": {"log10_prefactor_per_second_at_250_C": 15.1, "arrhenius_activation_energy_eV_at_250_C": {"r²SCAN+rVV10": 0.49, "rev-vdW-DF2": 0.37, "optB88-vdW": 0.43}, "log10_rate_constant_per_second": {"r²SCAN+rVV10": [9.3, 10.4, 11.2, 11.7], "rev-vdW-DF2": [10.7, 11.6, 12.1, 12.5], "optB88-vdW": [10.0, 11.0, 11.6, 12.1], "HSE06-D3(BJ)": ["at once", "at once", "at once", "at once"]}}, "log10_chance_that_a_colliding_molecule_reacts_before_it_leaves": {"r²SCAN+rVV10": [-21.3, -17.7, -15.3, -13.6], "rev-vdW-DF2": [-21.8, -18.1, -15.7, -13.9], "optB88-vdW": [-22.3, -18.6, -16.1, -14.2], "HSE06-D3(BJ)": [-21.5, -17.9, -15.5, -13.7], "spread": [1.0, 0.9, 0.8, 0.6]}, "log10_rate_per_site_per_second": {"r²SCAN+rVV10": [-16.0, -12.5, -10.1, -8.4], "rev-vdW-DF2": [-16.5, -12.9, -10.5, -8.8], "optB88-vdW": [-17.1, -13.4, -10.9, -9.1], "HSE06-D3(BJ)": [-16.2, -12.7, -10.3, -8.6], "spread": [1.1, 0.9, 0.8, 0.7]}}]}, "notes_on_the_results": {"doubts": ["The fragment is taken as given. By r²SCAN+rVV10 at 250 °C and 10 Pa it forms at 10^2.0 s⁻¹ for each site."]}, "run_times": ["r²SCAN+rVV10 relaxation, with the learned potential PET-MAD choosing the steps, 7 runs (125 to 127 atoms): 81 to 1,112 s each on 16 vCPUs (AMD EPYC, Intel Xeon).", "r²SCAN+rVV10 single point, with a search for lower electronic states, 10 runs (125 to 127 atoms): 289 to 1,060 s each on 16 vCPUs (AMD EPYC, Intel Xeon).", "r²SCAN+rVV10 relaxation of a molecule in the DFT code, with the learned potential PET-MAD choosing the steps, 2 runs (2 atoms): 11 to 78 s each on 8 vCPUs (AMD EPYC, Intel Xeon).", "r²SCAN+rVV10 single point of a molecule in the DFT code, with a search for lower electronic states, 2 runs (2 atoms): 14 to 82 s each on 8 vCPUs (AMD EPYC, Intel Xeon).", "search for the step's paths with the learned potential PET-MAD and D3(BJ) (127 atoms): 2,497 s on 16 vCPUs (AMD EPYC).", "first guesses at the step's saddles with the learned potential PET-MAD and D3(BJ) (127 atoms): 562 s on 16 vCPUs (AMD EPYC).", "searches for saddles and their ends with a learned potential, and not DFT, 3 runs (127 atoms): 25 to 136 s each on one shared H100.", "turning groups about their bonds, with no energies: 2 s on 4 vCPUs (Intel Xeon).", "checks of the proposed structures with the learned potential PET-MAD and D3(BJ) (127 atoms): 215 s on 8 vCPUs (Intel Xeon).", "r²SCAN+rVV10 search for saddles and their ends in the DFT code, with the learned potential PET-MAD choosing the steps (127 atoms): 891 s on 32 vCPUs (AMD EPYC).", "anneals by molecular dynamics, and relaxations with a learned potential, and not DFT (125 atoms): 57 s on one shared H100.", "rev-vdW-DF2 single point of a molecule in the DFT code, with a search for lower electronic states, 2 runs (2 atoms): 11 to 16 s each on 8 vCPUs (AMD EPYC, Intel Xeon).", "optB88-vdW single point of a molecule in the DFT code, with a search for lower electronic states, 2 runs (2 atoms): 9 to 16 s each on 8 vCPUs (AMD EPYC, Intel Xeon).", "HSE06-D3(BJ) single point of a molecule in the DFT code, with a search for lower electronic states, 2 runs (2 atoms): 13 to 16 s each on 8 vCPUs (AMD EPYC, Intel Xeon).", "rev-vdW-DF2 single point, with a search for lower electronic states (125 atoms): 180 s on 16 vCPUs (Intel Xeon).", "optB88-vdW single point, with a search for lower electronic states (125 atoms): 298 s on 16 vCPUs (Intel Xeon).", "HSE06-D3(BJ) single point, with a search for lower electronic states (125 atoms): 3,711 s on 16 vCPUs (Intel Xeon).", "rev-vdW-DF2 single points on 4 structures in the DFT code, with a search for lower electronic states (127 atoms): 1,010 s on 16 vCPUs (Intel Xeon).", "optB88-vdW single points on 4 structures in the DFT code, with a search for lower electronic states (127 atoms): 747 s on 16 vCPUs (Intel Xeon).", "HSE06-D3(BJ) single points on 4 structures in the DFT code, with a search for lower electronic states (127 atoms): 12,934 s on 16 vCPUs (Intel Xeon).", "r²SCAN+rVV10 force constants by finite differences in the DFT code, 7 runs (125 to 127 atoms): 171 to 2,553 s each on 16 vCPUs (AMD EPYC, Intel Xeon).", "r²SCAN+rVV10 force constants by finite differences in the DFT code, 2 runs (2 atoms): 23 to 108 s each on 8 vCPUs (AMD EPYC, Intel Xeon)."]}